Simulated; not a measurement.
{"material": "RuAl(110) on Mo₂C(111) (ζ-Fe₂N structure)", "family": "metal films on conducting carbides and nitrides", "design": {"metal": "RuAl(110)", "substrate": "Mo2C(111)"}, "interface": "RuAl(110) on Mo₂C(111) (ζ-Fe₂N structure)", "metal_structure": "caesium chloride", "model": "A clean film on a clean face, at 0 K. It is strained to a common cell with at least six of its atoms to a layer, and never to a smaller one or a multiple of that, even where the two lattices match, so it usually meets the face at many different sites. The work of adhesion is the work to part them, or twice the metal's surface energy if that is less. The contact angle follows from it by the Young–Dupré equation.", "method": "r²SCAN+rVV10 with PAW at 450 eV, in the DFT code. The learned potential PET-MAD searched for the face's reconstruction and the film's placing, and DFT relaxed the lowest that it found, with the ceramic's lower half held and the film's outer layers rigid. There is no dipole correction. Each material's crystal and surface energy, and an insulator's band edges, were calculated once beforehand, and aren't among this design's timed runs.", "check_against_measurements": {"summary": "The work of adhesion was compared with published wetting, mostly read at second hand (Samsonov 1980, Xiao 1996, Nicholas 1998, Frage 2002, and others). Nearly all is of liquid drops, whose works were divided by 0.78, the median ratio of the liquids' measured tensions to the calculated surface energies. Only six pairs on these crystals were scored, too few for a verdict. Changes between Ag, Cu, Co and Ni on TiN were 0.89 J/m² off, against 1.68 for predicting none. The one change of substrate was 2.7 J/m² off, against a single doubtful angle for Co on ZrN, so the least change is supported only for a change of metal. On TiN and TiC, Ag, Cu, Co and Sn came out 0.5 to 1.2 J/m² too high. Pairs that reacted in the laboratory or were disputed were left out, though some are allowed here, such as Co on TiC. The angle was not scored, and the height is unchecked. Those six are all on the rock salt structure. Two that were found later, Cu on Mo₂C and Ag on Ti₂SnC, were missed by 0.1 and 0.2 J/m². The second was calculated to wet fully, so its value is just twice silver's surface energy. The other structures are unchecked, as are films of Sb, Bi and compounds.", "properties": {"work of adhesion": {"bar": "missed, with an error in a change of 1.30 J/m² where at most 0.45 was allowed, on 4 independent changes where 8 were needed", "least_change_taken_as_resolved": "1.5 J/m²"}}}, "warnings": ["The film is perfectly ordered, and none of its elements is let gather at a face. Its contact angle is only formal."], "work_of_adhesion_J_per_m2": 3.6, "work_to_part_J_per_m2": 3.6, "work_to_part_before_sides_relax_J_per_m2": 4.44, "work_to_part_by_PET_MAD_J_per_m2": 2.98, "contact_angle_degrees": 70, "metal_surface_energy_J_per_m2": 2.7, "ceramic_surface_energy_mean_of_both_faces_J_per_m2": 3.09, "first_layer_above_highest_ceramic_atom_angstrom": 1.66, "first_layer_to_nearest_ceramic_atom": {"Al–Mo": {"least_angstrom": 2.38, "mean_angstrom": 2.76}, "Al–C": {"least_angstrom": 2.55, "mean_angstrom": 3.16}, "Ru–Mo": {"least_angstrom": 2.31, "mean_angstrom": 2.62}, "Ru–C": {"least_angstrom": 2.14, "mean_angstrom": 2.88}}, "in_the_top_angstrom_of_a_cell_of_the_bare_face": "3 Mo and 2 C", "area_angstrom2": 146.9, "film_principal_strains": [0.0288, -0.0504], "angle_as_laid_between_film_shortest_in_plane_bond_and_face_shortest_repeat_degrees": 0.0, "k_mesh": [2, 2, 1], "crystals": ["Mo₂C is indexed in Pbcn, with a = 4.718 Å, b = 6.040 Å, c = 5.197 Å, as DFT relaxed it. It started from the Materials Project's entry mp-1552, which PET-MAD relaxed first.", "RuAl is indexed in Pm-3m, with a = 2.977 Å, as DFT relaxed it. It started from the Crystallography Open Database's entry 1527371, which PET-MAD relaxed first."], "structure_relaxed_by_PET_MAD": {"cell_angstrom": [[-10.191, 6.978, 0.0], [-10.868, -6.978, 0.0], [0.0, 0.0, 27.521]], "elements": ["Mo", "Mo", "Mo", "Mo", "Mo", "Mo", "Mo", "Mo", "Mo", "C", "C", "C", "C", "C", "C", "Mo", "Mo", "Mo", "Mo", "Mo", "Mo", "C", "C", "C", "C", "C", "C", "Mo", "Mo", "Mo", "Mo", "Mo", "Mo", "Mo", "Mo", "Mo", "Mo", "Mo", "Mo", "Mo", "Mo", "Mo", "Mo", "Mo", "Mo", "C", "C", "C", "C", "C", "C", "Mo", "Mo", "Mo", "Mo", "Mo", "Mo", "C", "C", "C", "C", "C", "C", "Mo", "Mo", "Mo", "Mo", "Mo", "Mo", "Mo", "Mo", "Mo", "Mo", "Mo", "Mo", "Mo", "Mo", "Mo", "Mo", "Mo", "Mo", "C", "C", "C", "C", "C", "C", "Mo", "Mo", "Mo", "Mo", "Mo", "Mo", "C", "C", "C", "C", "C", "C", "Mo", "Mo", "Mo", "Mo", "Mo", "Mo", "Mo", "Mo", "Mo", "Al", "Al", "Al", "Al", "Al", "Al", "Al", "Al", "Al", "Al", "Al", "Al", "Ru", "Ru", "Ru", "Ru", "Ru", "Ru", "Ru", "Ru", "Ru", "Ru", "Ru", "Ru", "Al", "Al", "Al", "Al", "Al", "Al", "Al", "Al", "Al", "Al", "Al", "Al", "Ru", "Ru", "Ru", "Ru", "Ru", "Ru", "Ru", "Ru", "Ru", "Ru", "Ru", "Ru", "Al", "Al", "Al", "Al", "Al", "Al", "Al", "Al", "Al", "Al", "Al", "Al", "Ru", "Ru", "Ru", "Ru", "Ru", "Ru", "Ru", "Ru", "Ru", "Ru", "Ru", "Ru", "Al", "Al", "Al", "Al", "Al", "Al", "Al", "Al", "Al", "Al", "Al", "Al", "Ru", "Ru", "Ru", "Ru", "Ru", "Ru", "Ru", "Ru", "Ru", "Ru", "Ru", "Ru"], "positions_angstrom": [[-11.291, 0.836, 5.5], [-4.272, 0.836, 5.5], [-18.311, 0.836, 5.5], [-8.486, 0.463, 6.064], [-1.466, 0.463, 6.064], [-15.506, 0.463, 6.064], [-6.262, -1.49, 6.278], [-9.433, 5.487, 6.278], [-13.281, -1.49, 6.278], [-9.851, 2.102, 6.064], [-13.7, -4.876, 6.064], [-16.871, 2.102, 6.064], [-11.465, 5.328, 6.086], [-15.313, -1.649, 6.086], [-8.293, -1.649, 6.086], [-3.3, -1.716, 6.608], [-17.339, -1.716, 6.608], [-10.319, -1.716, 6.608], [-11.352, 3.382, 6.91], [-15.2, -3.595, 6.91], [-8.18, -3.595, 6.91], [-13.432, 3.217, 6.891], [-6.412, 3.217, 6.891], [-10.26, -3.76, 6.891], [-4.776, -0.235, 7.039], [-18.816, -0.235, 7.039], [-11.796, -0.235, 7.039], [-8.456, 3.144, 7.264], [-12.304, -3.834, 7.264], [-15.476, 3.144, 7.264], [-13.312, 1.204, 7.472], [-6.292, 1.204, 7.472], [-10.14, -5.774, 7.472], [-10.313, 0.91, 8.03], [-3.293, 0.91, 8.03], [-17.332, 0.91, 8.03], [-11.351, 6.031, 8.271], [-15.2, -0.946, 8.271], [-8.18, -0.946, 8.271], [-5.282, -1.238, 8.809], [-8.453, 5.739, 8.809], [-12.301, -1.238, 8.809], [-13.262, 3.809, 9.06], [-6.242, 3.809, 9.06], [-10.09, -3.168, 9.06], [-13.754, 0.193, 9.286], [-6.734, 0.193, 9.286], [-10.583, -6.784, 9.286], [-5.149, -3.296, 9.286], [-8.32, 3.682, 9.286], [-12.168, -3.296, 9.286], [-10.398, 3.549, 9.51], [-14.247, -3.429, 9.51], [-7.227, -3.429, 9.51], [-8.156, 1.663, 9.885], [-12.021, -5.335, 9.847], [-15.172, 1.658, 9.893], [-10.23, 1.538, 10.099], [-3.226, 1.506, 10.101], [-17.248, 1.516, 10.082], [-11.83, 4.968, 10.108], [-15.662, -1.991, 10.07], [-8.652, -1.959, 10.015], [-12.311, 1.364, 10.291], [-5.303, 1.382, 10.309], [-9.146, -5.6, 10.243], [-3.082, -0.565, 10.561], [-17.103, -0.546, 10.52], [-10.084, -0.515, 10.522], [-10.373, 6.141, 11.097], [-14.239, -0.822, 11.094], [-7.18, -0.849, 11.044], [-5.095, -2.687, 11.31], [-8.176, 4.359, 11.263], [-12.005, -2.686, 11.312], [-12.283, 3.936, 11.948], [-16.056, -3.035, 11.856], [-9.05, -3.057, 11.736], [-10.118, 2.04, 12.163], [-3.064, 1.955, 12.139], [-17.132, 1.964, 12.135], [-3.591, -1.53, 12.281], [-17.575, -1.5, 12.261], [-10.522, -1.5, 12.246], [-12.18, 1.899, 12.362], [-5.108, 1.907, 12.424], [-8.985, -5.065, 12.319], [-14.226, 1.732, 12.506], [-7.172, 1.766, 12.515], [-11.043, -5.231, 12.453], [-5.046, -0.121, 12.988], [-19.115, -0.061, 12.931], [-12.016, -0.099, 12.935], [-10.25, 6.851, 13.45], [-14.045, -0.231, 13.342], [-7.109, -0.226, 13.125], [-8.657, 3.198, 13.012], [-12.486, -3.92, 13.226], [-15.845, 2.976, 13.34], [-2.097, -0.472, 13.349], [-16.088, -0.423, 13.242], [-9.166, -0.28, 13.301], [-10.036, 4.697, 13.446], [-13.842, -2.393, 13.294], [-7.094, -2.313, 13.469], [-4.171, -2.754, 13.802], [-7.219, 4.346, 13.875], [-10.757, -2.843, 13.757], [-23.407, 1.357, 15.64], [-19.624, 3.482, 15.811], [-26.979, -1.036, 15.667], [-21.732, -0.988, 15.756], [-18.107, 1.202, 15.478], [-14.387, 3.656, 16.111], [-20.137, -3.438, 15.733], [-16.52, -1.053, 15.766], [-12.84, 1.417, 15.55], [-25.063, 3.673, 15.73], [-21.459, 5.98, 15.65], [-28.785, 1.165, 15.569], [-26.088, 1.339, 15.544], [-22.558, 3.65, 15.56], [-18.819, 5.789, 15.579], [-24.408, -0.887, 15.578], [-20.76, 1.269, 15.251], [-16.996, 3.562, 15.677], [-22.728, -3.208, 15.299], [-19.122, -1.095, 15.635], [-15.475, 1.568, 15.075], [-17.409, -3.589, 15.868], [-13.953, -0.866, 15.396], [-10.287, 1.244, 15.336], [-25.23, 0.149, 17.77], [-21.576, 2.442, 17.706], [-17.978, 4.747, 17.808], [-23.533, -2.184, 17.763], [-19.982, 0.126, 17.744], [-16.275, 2.419, 17.831], [-21.918, -4.53, 17.671], [-18.324, -2.205, 17.825], [-14.712, 0.124, 17.726], [-26.801, 2.396, 17.927], [-23.25, 4.807, 17.751], [-19.655, 7.089, 17.704], [-24.212, 2.454, 17.791], [-20.631, 4.756, 17.772], [-27.879, 0.118, 17.729], [-22.584, 0.146, 17.774], [-18.924, 2.39, 17.784], [-15.362, 4.81, 17.882], [-20.947, -2.212, 17.795], [-17.33, 0.141, 17.758], [-13.64, 2.397, 17.858], [-15.674, -2.19, 17.803], [-12.068, 0.136, 17.716], [-19.323, -4.568, 17.762], [-23.403, 1.274, 19.916], [-19.781, 3.599, 19.916], [-27.026, -1.052, 19.916], [-21.761, -1.052, 19.916], [-18.138, 1.274, 19.916], [-14.516, 3.599, 19.916], [-20.119, -3.378, 19.916], [-16.496, -1.052, 19.916], [-12.874, 1.274, 19.916], [-25.045, 3.599, 19.916], [-21.423, 5.925, 19.916], [-28.668, 1.274, 19.916], [-26.036, 1.274, 19.916], [-22.413, 3.6, 19.916], [-18.79, 5.925, 19.916], [-24.394, -1.052, 19.916], [-20.771, 1.274, 19.916], [-17.148, 3.6, 19.916], [-22.751, -3.378, 19.916], [-19.129, -1.052, 19.916], [-15.506, 1.274, 19.916], [-17.487, -3.378, 19.916], [-13.864, -1.052, 19.916], [-10.241, 1.274, 19.916], [-25.215, 0.111, 22.021], [-21.592, 2.436, 22.021], [-17.969, 4.762, 22.021], [-23.572, -2.215, 22.021], [-19.95, 0.111, 22.021], [-16.327, 2.436, 22.021], [-21.93, -4.541, 22.021], [-18.308, -2.215, 22.021], [-14.685, 0.111, 22.021], [-26.857, 2.436, 22.021], [-23.234, 4.762, 22.021], [-19.611, 7.088, 22.021], [-24.224, 2.437, 22.021], [-20.602, 4.762, 22.021], [-27.847, 0.111, 22.021], [-22.582, 0.111, 22.021], [-18.96, 2.437, 22.021], [-15.337, 4.762, 22.021], [-20.94, -2.215, 22.021], [-17.317, 0.111, 22.021], [-13.695, 2.437, 22.021], [-15.675, -2.215, 22.021], [-12.053, 0.111, 22.021], [-19.298, -4.541, 22.021]]}, "structure_relaxed_by_DFT": {"cell_angstrom": [[-10.191, 6.978, 0.0], [-10.868, -6.978, 0.0], [0.0, 0.0, 27.521]], "elements": ["Mo", "Mo", "Mo", "Mo", "Mo", "Mo", "Mo", "Mo", "Mo", "C", "C", "C", "C", "C", "C", "Mo", "Mo", "Mo", "Mo", "Mo", "Mo", "C", "C", "C", "C", "C", "C", "Mo", "Mo", "Mo", "Mo", "Mo", "Mo", "Mo", "Mo", "Mo", "Mo", "Mo", "Mo", "Mo", "Mo", "Mo", "Mo", "Mo", "Mo", "C", "C", "C", "C", "C", "C", "Mo", "Mo", "Mo", "Mo", "Mo", "Mo", "C", "C", "C", "C", "C", "C", "Mo", "Mo", "Mo", "Mo", "Mo", "Mo", "Mo", "Mo", "Mo", "Mo", "Mo", "Mo", "Mo", "Mo", "Mo", "Mo", "Mo", "Mo", "C", "C", "C", "C", "C", "C", "Mo", "Mo", "Mo", "Mo", "Mo", "Mo", "C", "C", "C", "C", "C", "C", "Mo", "Mo", "Mo", "Mo", "Mo", "Mo", "Mo", "Mo", "Mo", "Al", "Al", "Al", "Al", "Al", "Al", "Al", "Al", "Al", "Al", "Al", "Al", "Ru", "Ru", "Ru", "Ru", "Ru", "Ru", "Ru", "Ru", "Ru", "Ru", "Ru", "Ru", "Al", "Al", "Al", "Al", "Al", "Al", "Al", "Al", "Al", "Al", "Al", "Al", "Ru", "Ru", "Ru", "Ru", "Ru", "Ru", "Ru", "Ru", "Ru", "Ru", "Ru", "Ru", "Al", "Al", "Al", "Al", "Al", "Al", "Al", "Al", "Al", "Al", "Al", "Al", "Ru", "Ru", "Ru", "Ru", "Ru", "Ru", "Ru", "Ru", "Ru", "Ru", "Ru", "Ru", "Al", "Al", "Al", "Al", "Al", "Al", "Al", "Al", "Al", "Al", "Al", "Al", "Ru", "Ru", "Ru", "Ru", "Ru", "Ru", "Ru", "Ru", "Ru", "Ru", "Ru", "Ru"], "positions_angstrom": [[-11.291, 0.836, 5.5], [-4.272, 0.836, 5.5], [-18.311, 0.836, 5.5], [-8.486, 0.463, 6.064], [-1.466, 0.463, 6.064], [-15.506, 0.463, 6.064], [-6.262, -1.49, 6.278], [-9.433, 5.487, 6.278], [-13.281, -1.49, 6.278], [-9.851, 2.102, 6.064], [-13.7, -4.876, 6.064], [-16.871, 2.102, 6.064], [-11.465, 5.328, 6.086], [-15.313, -1.649, 6.086], [-8.293, -1.649, 6.086], [-3.3, -1.716, 6.608], [-17.339, -1.716, 6.608], [-10.319, -1.716, 6.608], [-11.352, 3.382, 6.91], [-15.2, -3.595, 6.91], [-8.18, -3.595, 6.91], [-13.432, 3.217, 6.891], [-6.412, 3.217, 6.891], [-10.26, -3.76, 6.891], [-4.776, -0.235, 7.039], [-18.816, -0.235, 7.039], [-11.796, -0.235, 7.039], [-8.456, 3.144, 7.264], [-12.304, -3.834, 7.264], [-15.476, 3.144, 7.264], [-13.312, 1.204, 7.472], [-6.292, 1.204, 7.472], [-10.14, -5.774, 7.472], [-10.313, 0.91, 8.03], [-3.293, 0.91, 8.03], [-17.332, 0.91, 8.03], [-11.351, 6.031, 8.271], [-15.2, -0.946, 8.271], [-8.18, -0.946, 8.271], [-5.282, -1.238, 8.809], [-8.453, 5.739, 8.809], [-12.301, -1.238, 8.809], [-13.262, 3.809, 9.06], [-6.242, 3.809, 9.06], [-10.09, -3.168, 9.06], [-13.754, 0.193, 9.286], [-6.734, 0.193, 9.286], [-10.583, -6.784, 9.286], [-5.149, -3.296, 9.286], [-8.32, 3.682, 9.286], [-12.168, -3.296, 9.286], [-10.398, 3.549, 9.51], [-14.247, -3.429, 9.51], [-7.227, -3.429, 9.51], [-8.152, 1.67, 9.89], [-12.015, -5.33, 9.846], [-15.167, 1.663, 9.885], [-10.226, 1.552, 10.11], [-3.224, 1.516, 10.104], [-17.248, 1.526, 10.081], [-11.842, 4.954, 10.12], [-15.671, -2.009, 10.079], [-8.654, -1.966, 10.02], [-12.319, 1.377, 10.3], [-5.313, 1.393, 10.324], [-9.156, -5.585, 10.275], [-3.108, -0.567, 10.536], [-17.118, -0.541, 10.501], [-10.098, -0.522, 10.51], [-10.386, 6.148, 11.087], [-14.237, -0.835, 11.084], [-7.192, -0.833, 11.055], [-5.106, -2.668, 11.293], [-8.188, 4.376, 11.254], [-12.004, -2.667, 11.305], [-12.288, 3.943, 11.937], [-16.09, -3.027, 11.858], [-9.042, -3.038, 11.738], [-10.134, 2.062, 12.167], [-3.061, 1.938, 12.149], [-17.151, 1.975, 12.138], [-3.595, -1.535, 12.26], [-17.586, -1.484, 12.233], [-10.544, -1.48, 12.229], [-12.204, 1.904, 12.384], [-5.106, 1.91, 12.442], [-9.012, -5.036, 12.378], [-14.259, 1.736, 12.496], [-7.164, 1.801, 12.538], [-11.081, -5.223, 12.435], [-5.067, -0.128, 12.941], [-19.139, -0.052, 12.885], [-12.046, -0.077, 12.96], [-10.265, 6.852, 13.417], [-14.08, -0.235, 13.305], [-7.143, -0.202, 13.148], [-8.659, 3.23, 13.017], [-12.487, -3.865, 13.196], [-15.861, 2.99, 13.348], [-2.137, -0.413, 13.305], [-16.129, -0.384, 13.233], [-9.204, -0.248, 13.312], [-10.09, 4.684, 13.408], [-13.903, -2.411, 13.283], [-7.096, -2.319, 13.447], [-4.176, -2.742, 13.792], [-7.248, 4.413, 13.891], [-10.7, -2.846, 13.743], [-23.394, 1.36, 15.597], [-19.62, 3.462, 15.794], [-26.994, -1.031, 15.625], [-21.782, -1.006, 15.716], [-18.143, 1.19, 15.421], [-14.354, 3.661, 16.099], [-20.152, -3.462, 15.69], [-16.536, -1.049, 15.723], [-12.86, 1.403, 15.521], [-25.067, 3.683, 15.7], [-21.474, 5.966, 15.614], [-28.808, 1.147, 15.519], [-26.094, 1.337, 15.45], [-22.57, 3.666, 15.513], [-18.831, 5.774, 15.548], [-24.443, -0.886, 15.563], [-20.772, 1.256, 15.2], [-16.978, 3.539, 15.64], [-22.717, -3.24, 15.208], [-19.183, -1.094, 15.626], [-15.505, 1.576, 15.11], [-17.41, -3.612, 15.819], [-13.961, -0.861, 15.346], [-10.313, 1.235, 15.271], [-25.247, 0.153, 17.732], [-21.582, 2.441, 17.667], [-17.988, 4.744, 17.767], [-23.53, -2.19, 17.728], [-20.003, 0.125, 17.725], [-16.272, 2.418, 17.805], [-21.912, -4.541, 17.65], [-18.321, -2.208, 17.783], [-14.732, 0.115, 17.684], [-26.796, 2.383, 17.878], [-23.27, 4.795, 17.716], [-19.654, 7.085, 17.668], [-24.207, 2.448, 17.733], [-20.642, 4.755, 17.726], [-27.888, 0.11, 17.68], [-22.602, 0.135, 17.725], [-18.922, 2.386, 17.753], [-15.375, 4.814, 17.828], [-20.948, -2.219, 17.74], [-17.362, 0.147, 17.702], [-13.638, 2.384, 17.828], [-15.698, -2.193, 17.751], [-12.09, 0.128, 17.667], [-19.318, -4.567, 17.716], [-23.412, 1.266, 19.858], [-19.789, 3.591, 19.858], [-27.035, -1.06, 19.858], [-21.77, -1.06, 19.858], [-18.147, 1.266, 19.858], [-14.524, 3.591, 19.858], [-20.128, -3.386, 19.858], [-16.505, -1.06, 19.858], [-12.882, 1.266, 19.858], [-25.054, 3.591, 19.858], [-21.431, 5.917, 19.858], [-28.677, 1.266, 19.858], [-26.044, 1.266, 19.858], [-22.422, 3.591, 19.858], [-18.799, 5.917, 19.858], [-24.402, -1.06, 19.858], [-20.78, 1.266, 19.858], [-17.157, 3.591, 19.858], [-22.76, -3.386, 19.858], [-19.137, -1.06, 19.858], [-15.515, 1.266, 19.858], [-17.495, -3.386, 19.858], [-13.873, -1.06, 19.858], [-10.25, 1.266, 19.858], [-25.223, 0.103, 21.963], [-21.601, 2.428, 21.963], [-17.978, 4.754, 21.963], [-23.581, -2.223, 21.963], [-19.958, 0.103, 21.963], [-16.336, 2.428, 21.963], [-21.939, -4.549, 21.963], [-18.316, -2.223, 21.963], [-14.694, 0.103, 21.963], [-26.865, 2.428, 21.963], [-23.243, 4.754, 21.963], [-19.62, 7.08, 21.963], [-24.233, 2.428, 21.963], [-20.61, 4.754, 21.963], [-27.856, 0.103, 21.963], [-22.591, 0.103, 21.963], [-18.968, 2.428, 21.963], [-15.346, 4.754, 21.963], [-20.949, -2.223, 21.963], [-17.326, 0.103, 21.963], [-13.703, 2.428, 21.963], [-15.684, -2.223, 21.963], [-12.061, 0.103, 21.963], [-19.307, -4.549, 21.963]]}, "run_times": ["search of a film's placings with PET-MAD (204 atoms): 171 s on 16 vCPUs (AMD EPYC).", "r²SCAN+rVV10 relaxation of a slab, 5 runs (96 to 204 atoms): 56 to 611 s each on 16 vCPUs (AMD EPYC)."]}